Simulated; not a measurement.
{"property": "hyperfine couplings of a paramagnetic defect, as ESR and ENDOR would see them", "host": "α-quartz SiO₂", "formula": "SiO2", "defect": "As on a site of Si next to B on a site of Si", "symbol": "As_Si–B_Si", "charge": -1, "spin_S": "1/2", "method": "Every coupling is calculated by DFT, and not measured, in the plane-wave PAW program VASP 6.6.1 (a patched build), with the tensors as in Szász, Hornos, Marsman and Gali (Phys. Rev. B 88, 075202). Each is under its method's name: the screened hybrid HSE06; DD-PBE0, an unscreened hybrid with a share of 1/ε∞ = 0.417 of exact exchange (with ε∞ from r²SCAN in our DFT code); the meta-GGA r²SCAN; or the GGA PBEsol. With less exact exchange a trapped carrier tends to spread further. The cell has 144 sites, on r²SCAN's lattice from our DFT code, with the Γ point alone, a cutoff of 400 eV and the PAW files As_GW, B, O and Si_GW. The starting structure and the spin came from an earlier search over sites, shapes and spins, in r²SCAN and HSE06 in our DFT code. HSE06 relaxed it at that spin, aiming at forces under 0.05 eV/Å. Each method was then made self-consistent at that one structure and spin, from HSE06's orbitals. The contact term includes VASP's perturbative term for the core's polarisation at B and O, which VASP finds with a GGA's potential in every method. It leaves out the frozen core's polarisation at As and Si. The calculation is scalar-relativistic, with no spin–orbit coupling, and so has no g shift and no orbital term. It has no vibrations either. Nuclear spins, moments and abundances are from EasySpin's table, after Stone (IAEA INDC(NDS)-0658 and 0650).", "lab_check": "For nuclei other than transition-metal guests' own, the method passed its check against 73 measured couplings of 45 centres: HSE06's median error in a coupling's size was 7%, with 65 within 30%. DD-PBE0's was 7%, r²SCAN's 10% and PBEsol's 19%. HSE06's median error in 16 measured quadrupole couplings' sizes was 8%, and 58 of 71 centres had the point group of their source's model. Signs weren't checked, and many of the measured values were read from abstracts or from others' tables. Another 8 measured centres have no finished calculation.", "known_error": "In tests in HSE06 on a few centres, the largest coupling of the atom with the most spin changed by up to 7% in a cell twice as large (5 centres, in SiC, AlN, Si₃N₄ and HfO₂), by up to 3% with a higher cutoff and finer grids (9 centres), and by under 1% when relaxed further (10). In the first two of those tests, weaker couplings changed by up to 11% and 6%. All of those were at the Γ point. For five more centres in smaller cells of InGaZnO₄, In₂O₃ and ZnO, three of them at a mean-value point, the higher cutoff and finer grids changed none by over 4%. In narrower gaps the spin reaches further, and the errors are larger: for Se⁺ in Si, in PBEsol, 512 sites on a mesh changed the nearest Si's coupling by about 20%, and a weaker one by over a factor of two. Each PAW file was tested on a few small radicals or free ions, against all-electron X2C in PySCF in the same functional, with the coupling's operator by our own code. Each isotope below has VASP's error in a for the worst test with s-like spin, and for the worst with pure p or d spin, whose a comes from polarisation alone, where there was such a test. Those errors are percentages of the all-electron HSE06 value, and a positive one lies on the side away from zero. With p or d spin, much of r²SCAN's and PBEsol's difference from HSE06 in a is this error in the core's treatment, so b and the atoms' spins compare the functionals more fairly. The field gradients weren't tested in that way. Quadrupole couplings of B, Zn, Ga, Ge and In may be somewhat off. Searching 61 defects again, with three times the random moves, found a lower state at 7 of their 183 stable charges (4%).", "definitions": "Couplings are for H = S·A·I, with the state's whole spin S, and include the sign of the isotope's magnetic moment. The isotropic part a is the contact term. The axial part b is half of the dipolar principal value of largest size, so an axial tensor has a + 2b along its axis and a − b across it. At g = 2, 28.0 MHz splits a line by 1 mT. Vzz is the electric field gradient's principal value of largest size, and η is |Vxx − Vyy|/|Vzz|. In the methods other than HSE06, b and Vzz are from the principal values whose axes lie nearest to HSE06's. An atom's spin is the net spin, in electrons, of all the space that is nearer to it than to any other atom, so a vacancy's is shared among its neighbours. The parts by angular momentum are those within its PAW sphere, which misses much of a diffuse orbital and can take in some of a neighbour's. Places are in Å from the defect's middle. They and the axes are in the Cartesian frame of the primitive cell below. A small v is a vacancy.", "notes": ["In the search this charge was never the lowest, at any Fermi level in the gap, so it would be seen only out of equilibrium, as after light or irradiation."], "structure_in_HSE06": {"in_words": "One As lies 0.42 Å from a 4-fold site of Si, with 4 O at 1.75 to 1.89 Å. One B lies on a 4-fold site of Si, with 4 O at 1.45 to 1.49 Å. Those two atoms are 2.90 Å apart.", "atoms_as_element_x_y_z_spin": ["As 1.12 -0.07 -0.92 0.37", "B -1.12 0.07 0.92 0.00", "O -1.55 -1.24 1.38 0.00", "O -1.25 1.09 1.95 0.03", "O -1.87 0.42 -0.30 0.00", "O 0.35 0.04 0.67 0.28", "O 0.81 1.53 -1.59 0.04", "O 2.75 0.32 -0.39 0.03", "O 1.67 -0.77 -2.58 0.22"]}, "spin_on_all_atoms_by_element": {"HSE06": {"As": 0.37, "B": 0.0, "O": 0.62, "Si": 0.01}, "DD-PBE0": {"As": 0.38, "B": 0.0, "O": 0.61, "Si": 0.01}, "r²SCAN": {"As": 0.36, "B": 0.0, "O": 0.63, "Si": 0.01}, "PBEsol": {"As": 0.34, "B": 0.0, "O": 0.64, "Si": 0.01}}, "isotopes": {"⁷⁵As": {"I": "3/2", "γ/2π_MHz/T": 7.315, "Q_barn": 0.314, "natural_abundance_percent": 100.0, "tests_on_radicals": {"with s-like spin": {"all_electron_a_in_HSE06_MHz": 1127, "VASP's_error_percent": {"HSE06": 2, "r²SCAN": -3, "PBEsol": 3}}, "with pure p spin": {"all_electron_a_in_HSE06_MHz": -25.0, "VASP's_error_percent": {"HSE06": 43, "r²SCAN": 218, "PBEsol": -30}}, "VASP's_error_in_b_in_HSE06_percent": 1}}, "¹¹B": {"I": "3/2", "γ/2π_MHz/T": 13.663, "Q_barn": 0.04059, "natural_abundance_percent": 80.1, "tests_on_radicals": {"with s-like spin": {"all_electron_a_in_HSE06_MHz": 375, "VASP's_error_percent": {"HSE06": 1, "r²SCAN": 2, "PBEsol": 4}}, "with pure p spin": {"all_electron_a_in_HSE06_MHz": -22.0, "VASP's_error_percent": {"HSE06": 99, "r²SCAN": -81, "PBEsol": 5}}, "VASP's_error_in_b_in_HSE06_percent": 2}}, "¹⁷O": {"I": "5/2", "γ/2π_MHz/T": -5.774, "Q_barn": -0.0256, "natural_abundance_percent": 0.038, "tests_on_radicals": {"with s-like spin": {"all_electron_a_in_HSE06_MHz": -275, "VASP's_error_percent": {"HSE06": 3, "r²SCAN": 15, "PBEsol": 6}}, "with pure p spin": {"all_electron_a_in_HSE06_MHz": -58.8, "VASP's_error_percent": {"HSE06": 5, "r²SCAN": 69, "PBEsol": 19}}, "VASP's_error_in_b_in_HSE06_percent": 2}}, "²⁹Si": {"I": "1/2", "γ/2π_MHz/T": -8.465, "natural_abundance_percent": 4.6832, "tests_on_radicals": {"with s-like spin": {"all_electron_a_in_HSE06_MHz": -416, "VASP's_error_percent": {"HSE06": 1, "r²SCAN": -5, "PBEsol": 2}}, "with pure p spin": {"all_electron_a_in_HSE06_MHz": -145, "VASP's_error_percent": {"HSE06": 3, "r²SCAN": -15, "PBEsol": 8}}, "VASP's_error_in_b_in_HSE06_percent": -1}}}, "about_the_shells": "No symmetry was imposed on the runs. The approximate point group has those of the crystal's operations that keep the nearby atoms within 0.07 Å (0.2 Å in a flexible network, if its bonds match), and the main spins and their couplings within 15%, in HSE06 or on a mesh if one was run. Spins and tensors are averaged over it, since the supercell and its k-point often have less symmetry than the defect. Where they split like nuclei by more than that, the group found is too low. A shell is the nuclei of one element that lie about as far from the defect's middle and whose principal values match within about 5% of the largest, by symmetry or by chance. Its values are their mean, and its place, neighbours and axis are those of one of them. Only the defect's own atoms, those with the most spin and the most strongly coupled are given, and none that lies nearly as close to the defect's image in the next cell. The values are for one frozen structure, whose spin can be gathered on fewer atoms than ESR finds. A real centre that hops or tunnels between like distortions shows their average, and one on another of the host's sites may differ.", "approximate_point_group": "C1", "shells": [{"nucleus": "⁷⁵As", "count": 1, "role": "the defect's own and the one with the most spin in HSE06", "place_Å": "1.12 -0.07 -0.92", "neighbours": "4 O at 1.75 to 1.89 Å", "spin_on_each_atom": {"HSE06": 0.369, "DD-PBE0": 0.381, "r²SCAN": 0.359, "PBEsol": 0.343}, "spin_in_its_sphere_in_HSE06": {"s": 0.15, "p": 0.08, "d": 0.019}, "isotropic_a_MHz": {"HSE06": 3697, "DD-PBE0": 3802, "r²SCAN": 3561, "PBEsol": 3497}, "axial_b_MHz": {"HSE06": 82.3, "DD-PBE0": 93.7, "r²SCAN": 76.4, "PBEsol": 62.6}, "principal_values_in_HSE06_MHz": [3861, 3640, 3589], "axis_of_b_in_HSE06": "0.45 0.86 0.26", "quadrupole_coupling_eQVzz/h_MHz": {"HSE06": 82.6, "DD-PBE0": 90.1, "r²SCAN": 76.6, "PBEsol": 71.1}, "η_in_HSE06": 0.68}, {"nucleus": "¹¹B", "count": 1, "role": "the defect's own", "place_Å": "-1.12 0.07 0.92", "from_the_nearest_atom_with_the_most_spin_Å": 2.9, "neighbours": "4 O at 1.45 to 1.49 Å", "spin_on_each_atom": {"HSE06": -0.002, "DD-PBE0": -0.002, "r²SCAN": -0.003, "PBEsol": -0.001}, "spin_in_its_sphere_in_HSE06": {"s": -0.002, "p": -0.003}, "isotropic_a_MHz": {"HSE06": -7.44, "DD-PBE0": -8.14, "r²SCAN": -8.77, "PBEsol": -6.33}, "core's_part_of_a_in_HSE06_MHz": 0.4, "axial_b_MHz": {"HSE06": 1.82, "DD-PBE0": 1.84, "r²SCAN": 1.73, "PBEsol": 1.71}, "principal_values_in_HSE06_MHz": [-9.86, -8.66, -3.81], "axis_of_b_in_HSE06": "0.99 -0.04 -0.17", "quadrupole_coupling_eQVzz/h_MHz": {"HSE06": -0.3, "DD-PBE0": -0.32, "r²SCAN": -0.31, "PBEsol": -0.27}, "η_in_HSE06": 0.62}, {"nucleus": "¹⁷O", "count": 1, "place_Å": "1.67 -0.77 -2.58", "from_the_nearest_atom_with_the_most_spin_Å": 1.89, "neighbours": "1 Si at 1.60 Å and 1 As at 1.89 Å", "spin_on_each_atom": {"HSE06": 0.218, "DD-PBE0": 0.221, "r²SCAN": 0.22, "PBEsol": 0.213}, "spin_in_its_sphere_in_HSE06": {"s": 0.018, "p": 0.179}, "isotropic_a_MHz": {"HSE06": -154, "DD-PBE0": -166, "r²SCAN": -162, "PBEsol": -138}, "core's_part_of_a_in_HSE06_MHz": 28.5, "axial_b_MHz": {"HSE06": -36.5, "DD-PBE0": -37.4, "r²SCAN": -36.9, "PBEsol": -34.1}, "principal_values_in_HSE06_MHz": [-227, -118, -117], "axis_of_b_in_HSE06": "-0.44 -0.03 0.90", "quadrupole_coupling_eQVzz/h_MHz": {"HSE06": -5.81, "DD-PBE0": -6.0, "r²SCAN": -5.6, "PBEsol": -5.37}, "η_in_HSE06": 0.65}, {"nucleus": "¹⁷O", "count": 1, "place_Å": "0.35 0.04 0.67", "from_the_nearest_atom_with_the_most_spin_Å": 1.77, "neighbours": "1 B at 1.49 Å and 1 As at 1.77 Å", "spin_on_each_atom": {"HSE06": 0.278, "DD-PBE0": 0.281, "r²SCAN": 0.278, "PBEsol": 0.269}, "spin_in_its_sphere_in_HSE06": {"s": 0.01, "p": 0.249}, "isotropic_a_MHz": {"HSE06": -66.3, "DD-PBE0": -75.2, "r²SCAN": -81.6, "PBEsol": -56.4}, "core's_part_of_a_in_HSE06_MHz": 42.3, "axial_b_MHz": {"HSE06": -51.4, "DD-PBE0": -52.6, "r²SCAN": -51.7, "PBEsol": -47.7}, "principal_values_in_HSE06_MHz": [-169, -15.2, -14.4], "axis_of_b_in_HSE06": "-0.13 0.48 0.87", "quadrupole_coupling_eQVzz/h_MHz": {"HSE06": -7.6, "DD-PBE0": -7.91, "r²SCAN": -7.29, "PBEsol": -6.93}, "η_in_HSE06": 0.64}, {"nucleus": "¹⁷O", "count": 1, "place_Å": "0.81 1.53 -1.59", "from_the_nearest_atom_with_the_most_spin_Å": 1.75, "neighbours": "1 Si at 1.61 Å and 1 As at 1.75 Å", "spin_on_each_atom": {"HSE06": 0.039, "DD-PBE0": 0.036, "r²SCAN": 0.039, "PBEsol": 0.045}, "spin_in_its_sphere_in_HSE06": {"s": 0.003, "p": 0.031}, "isotropic_a_MHz": {"HSE06": -24.1, "DD-PBE0": -22.2, "r²SCAN": -27.3, "PBEsol": -28.3}, "core's_part_of_a_in_HSE06_MHz": 5.03, "axial_b_MHz": {"HSE06": -7.22, "DD-PBE0": -6.96, "r²SCAN": -7.3, "PBEsol": -7.64}, "principal_values_in_HSE06_MHz": [-38.6, -17.0, -16.8], "axis_of_b_in_HSE06": "0.21 0.98 -0.07", "quadrupole_coupling_eQVzz/h_MHz": {"HSE06": -7.6, "DD-PBE0": -7.79, "r²SCAN": -7.4, "PBEsol": -7.18}, "η_in_HSE06": 0.45}, {"nucleus": "¹⁷O", "count": 1, "place_Å": "2.75 0.32 -0.39", "from_the_nearest_atom_with_the_most_spin_Å": 1.76, "neighbours": "1 Si at 1.61 Å and 1 As at 1.76 Å", "spin_on_each_atom": {"HSE06": 0.026, "DD-PBE0": 0.024, "r²SCAN": 0.025, "PBEsol": 0.031}, "spin_in_its_sphere_in_HSE06": {"s": 0.002, "p": 0.02}, "isotropic_a_MHz": {"HSE06": -20.3, "DD-PBE0": -18.2, "r²SCAN": -22.0, "PBEsol": -24.6}, "core's_part_of_a_in_HSE06_MHz": 3.19, "axial_b_MHz": {"HSE06": -5.0, "DD-PBE0": -4.8, "r²SCAN": -4.93, "PBEsol": -5.32}, "principal_values_in_HSE06_MHz": [-30.3, -15.4, -15.2], "axis_of_b_in_HSE06": "0.72 0.68 0.16", "quadrupole_coupling_eQVzz/h_MHz": {"HSE06": -7.76, "DD-PBE0": -7.93, "r²SCAN": -7.56, "PBEsol": -7.35}, "η_in_HSE06": 0.35}, {"nucleus": "¹⁷O", "count": 1, "place_Å": "-1.25 1.09 1.95", "from_the_nearest_atom_with_the_most_spin_Å": 3.9, "neighbours": "1 B at 1.46 Å and 1 Si at 1.60 Å", "spin_on_each_atom": {"HSE06": 0.027, "DD-PBE0": 0.022, "r²SCAN": 0.032, "PBEsol": 0.036}, "spin_in_its_sphere_in_HSE06": {"s": 0.001, "p": 0.023}, "isotropic_a_MHz": {"HSE06": -5.2, "DD-PBE0": -5.83, "r²SCAN": -6.84, "PBEsol": -4.38}, "core's_part_of_a_in_HSE06_MHz": 3.98, "axial_b_MHz": {"HSE06": -4.93, "DD-PBE0": -4.3, "r²SCAN": -5.71, "PBEsol": -6.16}, "principal_values_in_HSE06_MHz": [-15.1, -0.33, -0.22], "axis_of_b_in_HSE06": "0.81 -0.43 -0.40", "quadrupole_coupling_eQVzz/h_MHz": {"HSE06": -5.74, "DD-PBE0": -5.86, "r²SCAN": -5.45, "PBEsol": -5.38}, "η_in_HSE06": 0.38}, {"nucleus": "²⁹Si", "count": 1, "place_Å": "2.54 -2.07 -2.95", "from_the_nearest_atom_with_the_most_spin_Å": 3.19, "neighbours": "4 O at 1.60 to 1.63 Å", "spin_on_each_atom": {"HSE06": 0.007, "DD-PBE0": 0.006, "r²SCAN": 0.007, "PBEsol": 0.009}, "spin_in_its_sphere_in_HSE06": {"s": 0.001, "p": 0.003, "d": 0.004}, "isotropic_a_MHz": {"HSE06": -5.52, "DD-PBE0": -3.4, "r²SCAN": -5.22, "PBEsol": -8.72}, "axial_b_MHz": {"HSE06": -2.35, "DD-PBE0": -2.33, "r²SCAN": -2.33, "PBEsol": -2.32}, "principal_values_in_HSE06_MHz": [-10.2, -3.33, -3.01], "axis_of_b_in_HSE06": "-0.42 0.88 -0.23"}], "agreement_between_methods": {"about": "Each is against HSE06. The overlap is 1 − Σ|s − s′|/Σ(|s| + |s′|) over all atoms, and is 1 where their spins are the same. The counts and the mean are over the shells above that have a principal value of 5 MHz or more in HSE06, and the mean is of the changes' sizes, in the principal value whose axis lies nearest to that of HSE06's largest.", "DD-PBE0": {"overlap_of_the_atoms'_spins": 0.98, "shells_with_the_same_sign_of_a": "8 of 8", "same_strongest_shell": true, "mean_change_in_the_largest_principal_value_percent": 8}, "r²SCAN": {"overlap_of_the_atoms'_spins": 0.99, "shells_with_the_same_sign_of_a": "8 of 8", "same_strongest_shell": true, "mean_change_in_the_largest_principal_value_percent": 9}, "PBEsol": {"overlap_of_the_atoms'_spins": 0.96, "shells_with_the_same_sign_of_a": "8 of 8", "same_strongest_shell": true, "mean_change_in_the_largest_principal_value_percent": 14}}, "host_crystal": {"space_group": "P3_221", "primitive_cell_Å": ["4.9192 0.0000 0.0000", "-2.4596 4.2602 0.0000", "0.0000 0.0000 5.4160"], "supercell_matrix": [[-2, 1, 0], [-2, -3, 0], [2, 1, 2]], "nearest_image_Å": 13}, "run_times": ["a rough start in PBEsol or PBEsol+U, an HSE06 relaxation, and the couplings in HSE06 and then in the three other methods, in VASP (144 atoms): 6,434 s on 16 vCPUs (AMD EPYC)."]}